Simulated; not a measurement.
{"formula": "CsLiCl2", "space_group": "C2/c", "property": "band gap", "method": {"name": "HSE06, without phonons or spin–orbit coupling, but for the values that name the coupling", "program": "dft"}, "values": {"band_gap_eV": 6.67, "gap_type": "direct", "valence_top_at": "Γ", "conduction_bottom_at": "Γ", "least_direct_gap_eV": 6.67, "band_gap_with_spin_orbit_eV": 6.64}, "structure": {"cell": {"a": 7.164, "b": 13.422, "c": 9.691, "beta": 97.26}, "sites": [["Cs", "8f", 0.2216, 0.0983, 0.4364], ["Li", "8f", 0.2409, 0.1974, 0.8665], ["Cl", "4e", 0, 0.3168, 0.25], ["Cl", "4e", 0, 0.8969, 0.25], ["Cl", "8f", 0.2004, 0.3677, 0.9081]], "relaxed_in": "r²SCAN+rVV10", "starting_structure": "a calculated one from the Materials Project"}, "ground_state": {"method": "r²SCAN+rVV10", "program": "dft", "energy_above_hull_meV_per_atom": 2, "band_gap_eV": 5.94, "magnetic_order": "none"}, "notes_on_the_results": {"notes": ["The gap with spin–orbit coupling is HSE06's, less the 0.03 eV that the coupling takes from the gap in r²SCAN on this structure."], "on_the_method": {"known_error": "In our tests on 19 halides to which it gave over 6 eV, HSE06 was 2 eV narrower than the measured gap on average."}}, "run_times": {"this_property": ["HSE06 single point with band energies (16 atoms, 12 k-points, bands at 5 k-points): 28 s on 16 vCPUs (AMD EPYC).", "r²SCAN single point (16 atoms, 24 k-points): 13 s on 4 vCPUs (AMD EPYC).", "r²SCAN single point (16 atoms, 96 k-points): 8 s on 16 vCPUs (AMD EPYC).", "r²SCAN single point with band energies (16 atoms, 24 k-points, bands at 66 k-points): 13 s on 16 vCPUs (AMD EPYC).", "r²SCAN single point with band energies (16 atoms, 24 k-points, bands at 5 k-points): 14 s on 4 vCPUs (AMD EPYC).", "r²SCAN+SOC single point with band energies (16 atoms, 24 k-points, with a search for the band edges over many further k-points): 27 s on 16 vCPUs (AMD EPYC).", "Together these used 22 vCPU-minutes.", "Of these, the runs added for a study of the band edges with spin–orbit coupling (methods run: r²SCAN, r²SCAN+SOC) used 15 vCPU-minutes.", "A calculation may also rest on runs that weren't added for it."]}}